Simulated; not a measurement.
{"formula": "Pt5Se4", "space_group": "P2_1/c", "property": "dilute substitutional solute", "of": {"solute": "Mn"}, "method": {"name": "r²SCAN supercell, relaxed in a fixed cell and corrected for its strain", "program": "dft", "known_error": "In pure non-magnetic metals, plain r²SCAN missed 22 measured heats of solution by 0.13 eV on average and up to 0.5, 32 changes of volume by 0.6 Å³ and up to 3.8, with transition metals' the worst, and 18 bindings with a vacancy by 0.07 eV and up to 0.2, and all three heats at saturation were 0.3 to 0.7 eV too high; no compound was checked."}, "notes": ["One atom of Mn took the place of one of Pt or Se in a supercell of 72 atoms that repeats every 11.4 Å, and the atoms were relaxed in the fixed cell. Each of five unlike sites was calculated.", "An element's sites are numbered in the order in which the structure lists them.", "The values leave out spin–orbit coupling."], "structure": {"cell": {"a": 6.622, "b": 4.648, "c": 11.21, "beta": 101.6}, "sites": [["Pt", "2a", 0, 0, 0], ["Pt", "4e", 0.2232, 0.1616, 0.673], ["Pt", "4e", 0.3315, 0.6684, 0.0023], ["Se", "4e", 0.0887, 0.135, 0.3622], ["Se", "4e", 0.4861, 0.5399, 0.3559]], "relaxed_in": "r²SCAN", "starting_structure": "a measured one from the Crystallography Open Database"}, "values": {"replaces": "Pt", "site": ["Pt", "4e", 0.3315, 0.6684, 0.0023], "heat_of_solution_from_its_element_eV": -0.66, "chemical_potential_of_the_replaced_atom_for_that_heat_from_its_element_eV": -0.21, "heat_of_solution_at_saturation_eV": 0.78, "change_of_volume_Å3_per_solute_atom": 1.0, "solute_moment_μB": 3.7}, "ground_state": {"method": "r²SCAN", "program": "dft", "energy_above_hull_meV_per_atom": 0, "magnetic_order": "none"}, "notes_on_the_results": {"notes": ["Its heat of solution on Pt3 is −0.66 eV, counted from antiferromagnetic δ-Mn (space group Im-3m, lower in r²SCAN than its usual form), so dissolving it gives off heat. That is for the growth of the host that favours the solute most, with a chemical potential, counted from the element at 0 K, of −0.21 eV for Pt, in equilibrium with solid PtSe₂ from the Materials Project. The heat would be −0.62 eV on Pt1, −0.46 eV on Pt2, 0.11 eV on Se2 and 0.82 eV on Se1, in the growth that favours each. So those differences needn't be site preferences. The Mn prefers the site of Pt3 to that of Se2 by 1.03 eV where the host is grown poorest in Pt, and the site of Pt3 to that of Se2 by 0.56 eV where it is poorest in Se. At saturation the heat on Pt3 is 0.78 eV, with chemical potentials, counted from the elements at 0 K, of −1.43 eV for Mn and −0.21 eV for Pt, in equilibrium with solid MnPt₃ from the Materials Project and solid PtSe₂ from the Materials Project. The higher the heat at saturation, the less dissolves.", "With the Mn on Pt3, relaxing moves the nearest atoms: 3 Se by 0.03 Å outwards on average; 3 Pt by 0.03 Å inwards on average. The Mn ends 0.08 Å off the site, and as nearest neighbours has 3 Se at 2.51 to 2.57 Å and 3 Pt at 2.60 to 2.69 Å. By the cell's stress and the host's bulk modulus, each atom of Mn would swell the crystal by 1.0 Å³, or 6% of a mean atom's volume. The Mn has a moment of 3.74 μB. A real solute's may fluctuate or be screened, which this calculation can't show, and its size and heat depend on it. The cell has a net moment of 3.55 μB, along the solute's.", "On Pt1 the Mn would change the volume by +1.3 Å³, has a moment of 3.72 μB, and has 2 Se at 2.51 Å and 4 Pt at 2.65 Å. On Pt2 it would change the volume by +1.5 Å³, has a moment of 3.68 μB, and has 4 Se at 2.46 to 2.67 Å and 2 Pt at 2.59 to 2.64 Å. On Se2 it would change the volume by −0.5 Å³, has a moment of 3.98 μB, and has 4 Pt at 2.52 to 2.60 Å. On Se1 it would change the volume by +0.1 Å³, has a moment of 3.80 μB, and has 4 Pt at 2.47 to 2.61 Å.", "No site between the atoms was calculated. Each cell was relaxed again after the Mn had been pushed 0.3 Å off its place, so that no symmetry could hold it. That gained no more than 0.02 eV. A lower form may still have been missed. Zero-point motion and the entropy of vibrations are left out."]}, "run_times": {"this_property": ["Choice of a supercell: 3 s on 16 vCPUs (AMD EPYC).", "r²SCAN single point (18 atoms, 500 k-points): 55 s on 16 vCPUs (AMD EPYC).", "r²SCAN single point, 12 runs: from 35 s (18 atoms, 500 k-points) to 17 min (72 atoms, 5×5×5 k-mesh, spin-polarised) on 16 vCPUs (AMD EPYC), summing to 89 min.", "r²SCAN relaxation in a fixed cell, 20 runs (72 atoms, 16 k-points): from 64 s (4 steps) to 6.9 min (spin-polarised, 6 steps) on 16 vCPUs (AMD EPYC), summing to 74 min.", "Together these used 44 vCPU-hours.", "Its runs, timed or not, include those on the perfect crystal, but not any shared ones behind its elements' energies and its competing phases."]}}